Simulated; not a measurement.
{"formula": "FeIn2SnO6", "space_group": "P1", "property": "electric field gradients and quadrupole couplings", "method": {"name": "r²SCAN+U (U = 2.5 eV on Fe)", "program": "dft", "known_error": "In our tests on 74 crystals, none a known magnet or with a U, 83 quadrupole couplings lay typically 10% from the measured ones, but small ones can be far off, and in four salts with nearly degenerate d orbitals Fe's Mössbauer splittings were mostly 1.6 to 3 times too large."}, "notes": ["The gradients are for atoms at rest. Vzz is the tensor's principal value of largest size. A coupling is the size of eQVzz/h, for the isotope's tabulated quadrupole moment Q (Stone, IAEA, INDC(NDS)-0833, 2021). A site's number counts its element's sites in the structure's order.", "Spin–orbit coupling is left out, which can move the gradients at and beside In and Sn. In our tests it moved some heavy elements' by next to nothing, and Bi's in Bi₂Se₃ by over half.", "The gradients are those of the magnetic state, whose order, uneven filling of the orbitals or slight distortion can give a site a gradient or an asymmetry that the structure's symmetry forbids. Where it makes a site's atoms differ, the largest is given. An NQR line leaves out the hyperfine field of that order, which would split it.", "The remaining notes are on the crystal's structure and ground state.", "In our tests on oxides, the gap in r²SCAN with a U missed measured ones by 0.5 eV on average, and was about as often too wide as too narrow.", "r²SCAN+U can choose the wrong magnetic order, or give one to a crystal that really has none."], "caution": "Some of these results are doubtful; see the notes after them.", "values": {"sites": {"Fe": {"Vzz_1e21_V_per_m2": 17.6, "asymmetry": 0.08}, "In1": {"Vzz_1e21_V_per_m2": 6.97, "asymmetry": 0.12, "Vzz_axis": "at 68° to its shortest bond (to O)", "isotope": "115In", "quadrupole_coupling_size_MHz": 130, "highest_NQR_line_MHz": 21.7}, "In2": {"Vzz_1e21_V_per_m2": 4.55, "asymmetry": 0.54, "Vzz_axis": "at 78° to its shortest bond (to O)", "isotope": "115In", "quadrupole_coupling_size_MHz": 84.9, "highest_NQR_line_MHz": 13.8}, "Sn": {"Vzz_1e21_V_per_m2": 3.47, "asymmetry": 0.46}, "O1": {"Vzz_1e21_V_per_m2": -6.02, "asymmetry": 0.77, "isotope": "17O", "quadrupole_coupling_size_MHz": 3.73, "highest_NQR_line_MHz": 1.02}, "O2": {"Vzz_1e21_V_per_m2": -4.28, "asymmetry": 0.1, "isotope": "17O", "quadrupole_coupling_size_MHz": 2.65, "highest_NQR_line_MHz": 0.793}, "O3": {"Vzz_1e21_V_per_m2": -4.46, "asymmetry": 0.09, "isotope": "17O", "quadrupole_coupling_size_MHz": 2.76, "highest_NQR_line_MHz": 0.826}, "O4": {"Vzz_1e21_V_per_m2": -6.15, "asymmetry": 0.82, "isotope": "17O", "quadrupole_coupling_size_MHz": 3.81, "highest_NQR_line_MHz": 1.04}, "O5": {"Vzz_1e21_V_per_m2": -5.44, "asymmetry": 0.81, "isotope": "17O", "quadrupole_coupling_size_MHz": 3.37, "highest_NQR_line_MHz": 0.919}, "O6": {"Vzz_1e21_V_per_m2": -4.69, "asymmetry": 0.03, "isotope": "17O", "quadrupole_coupling_size_MHz": 2.9, "highest_NQR_line_MHz": 0.87}}}, "structure": {"cell": {"a": 5.393, "b": 5.43, "c": 5.7, "alpha": 91.18, "beta": 117.46, "gamma": 119.51}, "sites": [["Fe", "1a", 0, 0, 0], ["In", "1a", 0.4266, 0.2122, 0.6457], ["In", "1a", 0.4328, 0.714, 0.1537], ["Sn", "1a", 0.0103, 0.5049, 0.5211], ["O", "1a", 0.1948, 0.7901, 0.3282], ["O", "1a", 0.1985, 0.8964, 0.819], ["O", "1a", 0.4985, 0.6102, 0.8137], ["O", "1a", 0.5308, 0.4052, 0.3261], ["O", "1a", 0.9176, 0.1231, 0.3179], ["O", "1a", 0.918, 0.311, 0.8142]], "relaxed_in": "r²SCAN+U (U = 2.5 eV on Fe)", "starting_structure": "a calculated one from the Alexandria database"}, "ground_state": {"method": "r²SCAN+U", "program": "dft", "energy_above_hull_meV_per_atom": 27, "magnetic_order": "antiferromagnetic"}, "notes_on_the_results": {"notes": ["By Löwdin's projections, In1's p orbital along the axis of Vzz holds 0.39 electrons, and the two across it 0.40 each on average; In2's p orbital along the axis of Vzz holds 0.38 electrons, and the two across it 0.41 each on average. These counts move charge from anions to cations, so they compare only between sites with like neighbours, and to about 0.03 electron. In our tests an imbalance of under 0.2 electron followed the gradient poorly.", "Where the asymmetry is near 1, Vzz's sign and axis say little.", "The remaining notes are on the crystal's structure and ground state.", "The lowest calculated mixture of competing phases rests on the fitted energy of Fe, with which that metal's compounds are usually off by 0.1 eV for each of its atoms, and seldom by over 0.3. Alloys and other metal-rich compounds of Fe are left out in r²SCAN+U, and one of them might lower the mixture.", "The electrons with a U may settle in several states, and this is the lowest that a search found in this cell."]}, "run_times": {"this_property": ["r²SCAN+U single point with electric field gradients (20 atoms, 196 k-points, spin-polarised): 70 s on 16 vCPUs (AMD EPYC).", "r²SCAN+U single point (20 atoms, 196 k-points, spin-polarised): 1.7 min on 16 vCPUs (AMD EPYC).", "Together these used 46 vCPU-minutes."]}}